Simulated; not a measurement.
{"formula": "ZnAl2O4", "space_group": "Fd-3m", "property": "point defect", "of": {"defect": "interstitial H"}, "method": {"name": "HSE06 supercell at one k-point, with the atoms relaxed from where r²SCAN left them after a search in PBEsol, and corrected for its size, with r²SCAN's changes of energy in a larger supercell of 182 atoms", "program": "VASP 6.6.1, with our DFT code for the band gap and the permittivities, and pydefect 0.10.1 for the correction", "known_error": "Hydrogen's levels were 0.09 eV from measured ones on average in eight semiconductors, though in wide gaps it came out deep where a shallow state is also seen; those tests had no larger supercell and no relaxation in the hybrid."}, "notes": ["Charges from +1 to −1 were calculated, in a supercell of 84 atoms whose images lie 9.9 Å apart. There, at one mean-value k-point, away from Γ, VASP relaxed twelve defect structures with PBEsol, and then, with r²SCAN, the best at each charge that the defect held. A relaxation stops, often at its first step in the second functional, once it is predicted to gain under 4 meV more in the first or 8 meV in the second, and that gain is counted. One that runs out of steps may have up to 50 meV left. The size correction (after Kumagai and Oba) uses a static permittivity of 8.6.", "Only its likeliest places were calculated, so a lower one may have been missed. Only the nearest neighbours are listed, so longer bonds may be left out.", "The remaining notes are on the crystal's structure and ground state.", "The gap in r²SCAN is typically 20 to 30% too narrow, by our tests."], "caution": "Some of these results are doubtful; see the notes after them.", "values": {"host_band_gap_eV": 5.99, "stable_charges": [1, -1], "transition_levels": [{"charges": "+1/-1", "above_valence_band_eV": 4.55, "below_conduction_band_eV": 1.44}]}, "structure": {"origin_choice": 2, "cell": {"a": 8.079}, "sites": [["Zn", "8a", 0.125, 0.125, 0.125], ["Al", "16d", 0.5, 0.5, 0.5], ["O", "32e", 0.2641, 0.2641, 0.2641]], "relaxed_in": "r²SCAN", "starting_structure": "a measured one from the Crystallography Open Database"}, "ground_state": {"method": "r²SCAN", "program": "our DFT code", "energy_above_hull_meV_per_atom": 0, "magnetic_order": "none"}, "notes_on_the_results": {"notes": ["VASP then relaxed the perfect cell and three of the defect's structures in HSE06, on the same lattice. The perfect cell's atoms hardly moved. The valence-band top is the perfect cell's highest level, moved by r²SCAN's step from its k-point to the true top, and the gap of 6.0 eV is HSE06's by our DFT code.", "With r²SCAN, VASP also relaxed the states that are stable or nearly so in a larger supercell, of 182 atoms whose images lie 12.8 Å apart, and corrected them likewise. That changed their energies by +0.01 eV at +1, 0.00 eV at 0 and −0.01 eV at −1. HSE06 wasn't run in that cell, and its energies at those charges are given the same changes.", "As the Fermi level rises through the gap, the defect's charge goes from +1 to −1. (+1/−1) lies 4.55 eV above the valence-band top and 1.44 eV below the conduction-band bottom. It takes more than one electron at once (negative U), and there the charge 0 lies 0.41 eV higher.", "Counting from the valence-band top, the study from r²SCAN's energies, in the same gap, has (+1/−1) at 4.50 eV.", "At a charge of +1, it has 1 O at 0.98 Å. At a charge of −1, it has 2 Zn at 1.63 Å.", "The defect's own relaxation in HSE06 gained 0.01 eV at +1, 0.01 eV at 0 and 0.00 eV at −1.", "From H₂ gas at 1000 K and 1 bar, whatever else that would form, H⁺ costs −1.04 eV with the Fermi level at the valence-band top.", "The following capture's numbers are only for information, and aren't settled, since one of its two states isn't counted as stable. At a charge of −1 the defect can capture a hole from the valence-band top, which frees 4.14 eV. The atoms then move, by 2.2 amu^½ Å in mass-weighted distance, and give 1.28 eV to phonons, so the emission peaks at 2.86 eV. Of that relaxation, 0.42 eV is the correction for the cell's size, mostly for the ions' polarisation beyond it. The motion and its forces are only those within the cell. By the forces that set off that motion, the phonons' mean energy is 77 meV, and so the Huang–Rhys factor is 17. That makes the band 0.74 eV wide at half its height in the cold, and 0.78 eV at 300 K. The two states' parabolas cross 1.6 eV up, which is the classical barrier to capture without light. Any error in HSE06's gap passes into these energies. This capture is at the level (0/−1), 4.14 eV above the valence-band top and 1.85 eV below the conduction-band bottom. That isn't among the levels above, since the state at a charge of 0 misses being stable by 0.41 eV where it comes nearest. In that state, with one unpaired electron and 44% of the atoms' spin on one H, it has 2 Zn at 1.78 Å.", "HSE06 often makes so wide a gap too narrow, by a few tenths of an eV or, in the widest, by over 2 eV, so levels may lie further from one edge or both than is given, and one just inside the true gap may be missed."]}, "run_times": {"this_property": ["Our DFT code, r²SCAN single point (14 atoms, 4×4×4 k-mesh): 7 s on 4 vCPUs (Intel Xeon Platinum 8488C).", "Our DFT code, HSE06 single point (14 atoms, 4×4×4 k-mesh): 12 s on 16 vCPUs (AMD EPYC).", "Our DFT code, r²SCAN single point with band energies (14 atoms, 5×5×5 k-mesh, bands at 4 k-points): 7 s on 4 vCPUs (AMD EPYC).", "Our DFT code, r²SCAN DFPT Γ-point phonons, permittivity and Born charges with their ground state (14 atoms, 4×4×4 k-mesh, further k-points of its own for the field's response): 27 s on 4 vCPUs (Intel Xeon 6975P-C).", "pydefect, finite-size charge corrections, 17 runs: 2 to 4 s each on 4 vCPUs, summing to 38 s.", "Its runs, timed or not, include those on the perfect crystal, and the semilocal search for the defect's structures."]}}